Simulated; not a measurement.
{"film": "amorphous InGaZnO₄ (cooled at 3 K/ps)", "defect": "one H in an oxygen vacancy", "method": "Plane-wave PAW DFT in VASP 6.6.1, with the potentials In_d, Ga_d_GW, Zn, O and H, at 450 eV, in a periodic amorphous cell of about 72 metal atoms, made self-consistent at the one k-point (¼, ¼, ¼). Each run begins with a rough one in PBEsol, which in a charged cell gives a BRMIX warning, as it starts from neutral atoms. Every run is a single point at a structure that r²SCAN relaxed in our DFT code, in a cell that a learned potential had quenched. A defect's structure is a minimum from a search about one site. It needn't be the lowest there, nor its charge the stable one. The cell has one defect for about 100 O, and a uniform background cancels any charge. Its O are matched to the perfect film's by the least movement, which also names any vacant site, and a distance from the defect is from the nearest of that site and its H. r²SCAN and LAK are meta-GGAs, and HSE06 is a screened hybrid. A quadrupole coupling, as NMR sees it, is C_Q = eQV_zz/h, where V_zz is the largest principal value in size of the electric field gradient at the nucleus, with the atoms at rest and no spin. η is that tensor's asymmetry, from 0 to 1, and near 1 the sign of C_Q means little. Q is 2.85783 for ²H, −25.58 for ¹⁷O, 772 for ¹¹⁵In, 107 for ⁷¹Ga and 122 for ⁶⁷Zn, in mb (Pyykkö, Mol. Phys. 116, 1328, 2018), the last good to 8%. The cores are frozen, so their polarisation is left out. The atoms described are any H, any hydroxyl's O, the nearest metal to any H on metal and, where electrons are trapped, the nearby metal or pair of metals whose spheres gain most s electrons in r²SCAN. Beside an H, those must also match the metals that hold the electrons in our DFT code. If that leaves no O or no metal, the most changed one is added, which is that within 4 Å whose 1s level the defect moves most, up or down. In, Ga and Zn count as bonded to O within 2.65, 2.35 and 2.5 Å, and to H within 2.45, 2.2 and 2.25, and H to O within 1.3.", "film's_making": "The film is modelled by 8 cubic, periodic and stoichiometric cells of 168 atoms, with no surface and no hydrogen of their own. A learned potential cooled each from a melt, at 3 K/ps from 1,900 to 700 K, at no pressure. r²SCAN relaxed the cells to zero pressure, though a cube keeps a shear stress of about 1 GPa, and aged them: it put a vacancy (neutral, and +2) or a proton at each O, or a hydride beside each metal atom, relaxed, undid that and relaxed again, and kept any form that was over 0.04 eV lower with no O–O or metal–metal bond. A wider search can still find lower ones. A sputtered or ALD film isn't made so, and its structure may differ.", "known_errors": "Against PySCF's r²SCAN with all electrons in 11 small molecules, the gradients at In, Ga and Zn were on average 10 to 12% too small with the usual potentials, and 2 to 4% with semicore ones, which free the next s and p shells. With either they were about 4% too small at O, and 3% too large at H. In four cells of amorphous InGaZnO₄, semicore potentials raised In's by 10%, Ga's by 9% and Zn's by 4%. No value here is corrected for that. In five defects' cells with the usual potentials, a cutoff of 600 eV or four k-points moved an element's in r²SCAN by under 1% on average. No larger cell was tried, and no second code has repeated a film.", "lab_check": "Against seven measured couplings of Zn, Ga and O in crystalline oxides and hydroxides, r²SCAN's median miss was 20%, which misses our bar of 15%, LAK's 20% and HSE06's 18%. r²SCAN's were 20 to 26% too small at three Ga, 43% at the one Zn, and up to 17% too large at three O. With semicore potentials, which we tried afterwards, its median miss was 18%. We found none at In or H, or in a film.", "series": "Quadrupole couplings: single H atoms in oxygen vacancies in amorphous InGaZnO₄ (cooled at 3 K/ps)", "cell": {"name": "cell 5, site 127", "atoms_with_no_defect": "In24 Ga24 Zn24 O96", "side_Å": 12.88, "film's_density_g/cm³": 5.88}, "charge": "−1", "hydrogen_is": "H on metal", "metals_about_the_vacant_site_in_the_perfect_film": "In2Zn", "atoms_within_4_Å_of_the_defect_or_described_below,_by_their_numbers_in_this_cell,_xyz_in_Å": "the vacant site: -0.70 0.82 -3.40; H 167: 0.00 0.00 0.00; Zn 70: -1.91 1.52 -3.21; Ga 39: 0.36 1.78 -3.95; In 17: -0.71 -1.06 1.23; In 8: 0.00 -0.89 -1.82; O 163: -1.85 0.07 -1.74; O 156: 1.60 1.97 0.20; O 128: 0.01 0.69 2.50; O 158: 1.32 0.52 -5.06; O 133: -0.13 -2.59 -0.54; O 76: 2.03 -0.35 -1.76; O 153: 1.65 2.37 -2.71; Zn 48: 0.16 -1.09 -5.41; Zn 52: -2.76 0.88 -0.27; O 108: 0.17 -2.03 -3.61; O 125: -3.71 0.82 -3.74; O 103: -2.46 0.80 1.59; Ga 24: 2.42 1.43 -1.36; Ga 28: -1.16 2.10 2.20; O 89: -2.91 2.49 -1.68; O 114: -1.15 3.03 0.55; O 102: 0.69 -1.95 2.59; O 88: 2.95 -0.19 1.54; O 159: 0.96 3.22 -5.08; In 18: 2.08 1.48 2.36; O 130: -1.73 -1.67 -5.60; Zn 50: -3.68 -0.73 -2.39; O 122: -2.47 -2.08 1.40; Ga 35: 0.66 3.48 0.43; O 150: -2.87 2.93 -5.51; O 123: -2.63 -2.27 -2.63; Ga 36: 2.52 -1.84 2.14; O 109: -0.33 1.39 5.62", "about_this_form": ["A wider search in r²SCAN has since found a lower form at this site and charge.", "Its H is bonded as at charge +1, and metals nearby trap the two further electrons. Except in Ga-rich films with no In, such forms nearly always lie over their site's form at +1 in HSE06, even with the Fermi level at the conduction edge."], "nuclei": [{"nucleus": "²H of atom 167", "is": "an H on metal", "neighbours_(and_how_many_O_each_metal_has)": "In at 1.78 Å (5 O), In at 2.03 Å (4 O); nearest O at 2.54 and 2.55 Å", "C_Q_MHz": {"r²SCAN": 0.052, "LAK": 0.054, "HSE06": 0.053}, "η": {"r²SCAN": 0.48, "LAK": 0.49, "HSE06": 0.48}}, {"nucleus": "¹⁷O of atom 123", "is": "the most changed O within 4 Å", "neighbours_(and_how_many_O_each_metal_has)": "Ga at 1.81 Å (4 O), Zn at 1.88 Å (4 O), In at 2.10 Å (5 O)", "from_the_defect_Å": 3.72, "in_the_perfect_film": "Ga at 1.89 Å (4 O), Zn at 1.91 Å (4 O), In at 2.26 Å (5 O), In at 2.43 Å (6 O)", "moved_from_there_Å": 0.56, "in_the_perfect_film_in_r²SCAN": {"C_Q_MHz": 3.11, "η": 0.3}, "C_Q_MHz": {"r²SCAN": 5.51, "LAK": 5.2, "HSE06": 5.69}, "η": {"r²SCAN": 0.39, "LAK": 0.39, "HSE06": 0.39}}, {"nucleus": "¹¹⁵In of atom 17", "is": "the nearest metal to an H on metal", "neighbours": "O at 2.04, 2.14, 2.28, 2.41 and 2.58 Å; H at 1.78 Å; nearest metal In at 3.14 Å", "from_the_defect_Å": 1.78, "in_the_perfect_film": "O at 2.04, 2.07, 2.11, 2.21 and 2.28 Å; nearest metal Zn at 3.20 Å", "moved_from_there_Å": 0.26, "in_the_perfect_film_in_r²SCAN": {"C_Q_MHz": -224, "η": 0.77}, "C_Q_MHz": {"r²SCAN": -326, "LAK": -325, "HSE06": -340}, "η": {"r²SCAN": 0.81, "LAK": 0.81, "HSE06": 0.82}}, {"nucleus": "⁷¹Ga of atom 39", "is": "a metal with a share of the trapped electrons", "neighbours": "O at 1.88, 1.93 and 1.94 Å; nearest metal Zn at 2.40 Å", "from_the_defect_Å": 1.53, "in_the_perfect_film": "O at 1.79, 1.82, 1.86 and 1.87 Å; nearest metal Zn at 2.86 Å", "moved_from_there_Å": 0.45, "s_electrons_gained_in_r²SCAN": 0.12, "in_the_perfect_film_in_r²SCAN": {"C_Q_MHz": 21.7, "η": 0.55}, "C_Q_MHz": {"r²SCAN": -30.9, "LAK": -31.9, "HSE06": -32.3}, "η": {"r²SCAN": 0.44, "LAK": 0.43, "HSE06": 0.44}}, {"nucleus": "⁶⁷Zn of atom 70", "is": "a metal with a share of the trapped electrons", "neighbours": "O at 2.01, 2.07 and 2.07 Å; nearest metal Ga at 2.40 Å", "from_the_defect_Å": 1.41, "in_the_perfect_film": "O at 1.90, 2.00, 2.03 and 2.08 Å; nearest metal Zn at 2.73 Å", "moved_from_there_Å": 0.7, "s_electrons_gained_in_r²SCAN": 0.08, "in_the_perfect_film_in_r²SCAN": {"C_Q_MHz": -19.5, "η": 0.66}, "C_Q_MHz": {"r²SCAN": -24.6, "LAK": -25.3, "HSE06": -26.3}, "η": {"r²SCAN": 0.52, "LAK": 0.51, "HSE06": 0.48}}], "other_atoms_within_4_Å": {"columns": "the atom (and its neighbours), its distance from the defect in Å, C_Q in MHz in the perfect film in r²SCAN, the same here in r²SCAN, LAK and HSE06, and η here in r²SCAN", "rows": ["In 8 (4 O and 1 H, was 6 O) 2.03 -288 -150 -150 -161 0.66", "O 163 (InZn3, was In2Zn) 2.15 4.56 -5.05 -4.82 -5.26 0.43", "O 156 (InGa2) 2.55 5.45 5.25 4.97 5.44 0.55", "O 128 (In3Ga) 2.59 -2.04 -2.18 -2.09 -2.26 0.57", "O 158 (InGaZn2) 2.64 1.91 2.45 2.28 2.52 0.80", "O 133 (In4) 2.65 2.99 -2.33 -2.23 -2.41 0.87", "O 76 (In2Ga) 2.71 5.68 5.85 5.39 6.11 0.30", "O 153 (Ga2Zn) 2.90 4.26 3.99 3.64 4.21 0.58", "Zn 48 (4 O) 2.91 27.9 27.5 28.1 27.7 0.33", "Zn 52 (4 O) 2.91 28.8 27.4 28.0 28.0 0.84", "O 108 (InGaZn) 2.98 3.58 4.16 3.96 4.29 0.53", "O 125 (InZn3) 3.03 -2.26 -2.49 -2.28 -2.71 0.42", "O 103 (In2GaZn, was InGaZn) 3.04 4.60 -3.38 -3.21 -3.49 0.91", "Ga 24 (4 O) 3.13 -10.0 -12.6 -12.6 -13.3 0.53", "Ga 28 (5 O, was 4 O) 3.25 -9.9 12.2 12.5 12.7 0.68", "O 89 (GaZn3) 3.26 -3.46 -2.50 -2.30 -2.66 0.90", "O 114 (Ga3) 3.29 5.45 4.99 4.66 5.21 0.37", "O 102 (In2GaZn, was InGaZn) 3.32 3.47 2.22 2.10 2.33 0.97", "O 88 (InGaZn) 3.33 4.53 5.19 4.76 5.44 0.51", "O 159 (InGa2Zn) 3.37 -3.90 -2.14 -2.02 -2.28 0.27", "In 18 (6 O) 3.48 -169 -127 -126 -134 0.52", "O 130 (InGaZn) 3.48 5.22 5.18 4.71 5.47 0.28", "Zn 50 (4 O) 3.51 -24.4 32.9 33.6 33.4 0.46", "O 122 (InGa2) 3.52 5.24 5.83 5.48 6.03 0.58", "Ga 35 (4 O) 3.57 -25.4 -28.5 -28.6 -29.9 0.74", "O 150 (In2Zn, was In2Zn2) 3.69 2.54 -3.08 -2.84 -3.31 0.97", "Ga 36 (4 O) 3.79 -10.7 12.5 12.5 12.9 0.17", "O 109 (In2Zn) 3.92 4.24 4.58 4.20 4.87 0.28"]}, "run_times": ["r²SCAN ground state, with core levels and field gradients, in VASP, 2 runs (168 atoms): 854 to 863 s each on 16 vCPUs (AMD EPYC).", "LAK ground state, with core levels and field gradients, in VASP (168 atoms): 917 s on 16 vCPUs (AMD EPYC).", "HSE06 ground state, with core levels and field gradients, in VASP (168 atoms): 3,265 s on 16 vCPUs (AMD EPYC)."]}